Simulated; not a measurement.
{"material": "LaZn₅ on AlGaN₂(10-10)", "family": "contacts to nitride semiconductors", "design": {"semiconductor": "AlGaN2", "face": "(10-10)", "contact": "LaZn5"}, "name": "LaZn₅ on AlGaN₂(10-10)", "semiconductor": "AlGaN2", "semiconductor_face": "(10-10)", "contact": "LaZn5", "contact_structure": "relaxed from COD 2233312", "contact_space_group": "P6/mmm", "spin": "none, so any magnetic order is left out", "terminating_element": null, "segregated_element": null, "method": "Periodic cells of alternating semiconductor and contact, each with two interfaces and its own orientation of the contact, which takes the strain. The learned potential PET-MAD chose each cell's endings and arrangement. Our DFT code then relaxed all but the semiconductor's middle in r²SCAN (PAW, 480 eV). A barrier joins r²SCAN's Fermi level to the bulk's HSE06 band edges through the electrostatic potential in that middle, with spin–orbit coupling in the valence edge. It is the named face's, and the interface energy is the mean of that face's and the opposite one's. The interface energy is against the bulk semiconductor and the strained contact, whose strain energy is the learned potential's, at the chemical potentials given, which are in the middle of any range that is left free, and against the pure element for any added atoms. That with no reservoir has each cell at the potentials that favour it least, of those that the two crystals allow with the difference between the two mixed elements held as given. A relaxation has settled once its forces are under 0.12 eV/Å and the next step promises under 0.03 eV, or once they are under 0.35 eV/Å and two steps have gained under 0.03 eV.", "check_against_measurements": {"summary": "This method failed its comparison with measurements on such contacts. Against published electron barriers of 13 contacts on GaN and AlN, it was 1.16 eV off (root mean square), though studies of n-type and p-type layers differ by more than that among themselves. Within one study, the difference between two contacts was 1.00 eV off, which is worse than the 0.42 eV of predicting none. AlGaN₂, BN, most compounds and interface energies are unchecked. That comparison came before the search was made to favour stoichiometric faces, and a rerun of most of its cases was still worse than predicting none. The calculated gaps of GaN and AlN are 3.15 and 5.61 eV, against a measured 3.43 (Liu et al., MRS Proceedings) and 6.02 (Physical Review B 82, 075208, 2010). So these values are this method's, and aren't known to be a real contact's.", "properties": {}}, "notes": ["this face is nonpolar, but the ordered crystal's two sides differ, so the barrier is one side's, and is rough, as the potential's slope in the semiconductor's middle is followed in a straight line to the face", "every interface is clean and at 0 K; the search lets the outer 3 to 4 Å of each crystal mix, which for a reactive metal can take up most or all of the contact, as that may be only 11 Å thick", "the search is short and can miss the lowest arrangement, and the barriers have no image lowering or band bending", "the k-mesh is shifted to leave out the zone's centre, so states at a band's very edge aren't sampled; a negative barrier means that the Fermi level lies in the band, and its size is rough", "VASP supplied the band edges' small steps from the k-mesh to the true extrema, and the spin–orbit shift", "the two mixed elements' chemical potentials differ as the energies of formation of AlN and GaN do, or as nearly as the contact allows", "in choosing the cells, any more or less N than a stoichiometric face has was priced at whichever end of the semiconductor's range of chemical potentials favours it least", "AlGaN₂ is an ordered crystal, which stands for the alloy with equal parts"], "electron_barrier_eV": 1.8, "hole_barrier_eV": 2.39, "hse06_band_gap_eV": 4.18, "interface_energy_J_per_m2": 1.04, "interface_energy_with_no_reservoir_J_per_m2": 1.39, "values_are": "means over the cells", "cells_without_a_result": 0, "barrier_standard_error_eV": 0.16, "barrier_standard_error_is": "from the 0.27 eV by which such a contact's cells usually scatter", "chemical_potentials_against_the_elements_eV": {"Al": -2.6, "Ga": -0.65, "N": -0.65, "La": -1.05, "Zn": -0.21}, "cells": [{"contact_face": "(10-10)", "contact_strains_percent": [-0.2, -6.0], "area_angstrom2": 64.1, "formula": "Al36Ga40La12N76Zn49", "electron_barrier_eV": 1.89, "hole_barrier_eV": 2.29, "interface_energy_J_per_m2": 0.89, "rough_electron_barrier_at_the_opposite_face_eV": 1.86, "k_mesh": [6, 2, 1], "largest_force_eV_per_angstrom": 0.099, "relaxation_settled": true, "thickest_mixed_layer_angstrom": 0.0, "contact_atoms": 61, "contact_atoms_over_3.6_angstrom_from_the_semiconductors": 48, "structure_from_the_learned_potential": {"lattice_angstrom": [[0.0, 5.098, 0.0], [-12.582, 0.0, 0.0], [-5.824, -2.252, 43.54]], "species": ["Zn", "Zn", "Zn", "Zn", "Zn", "Zn", "Zn", "Zn", "Zn", "Zn", "Zn", "Zn", "Zn", "Zn", "Zn", "La", "La", "La", "Zn", "Ga", "Ga", "N", "N", "Ga", "Ga", "N", "N", "N", "N", "Al", "Al", "N", "N", "Al", "Al", "Ga", "N", "N", "N", "Ga", "Ga", "Ga", "N", "N", "Al", "Al", "Al", "N", "N", "N", "Al", "N", "N", "N", "N", "Ga", "Ga", "Ga", "Ga", "Al", "N", "Al", "N", "Al", "N", "Al", "N", "Ga", "N", "Ga", "N", "Ga", "N", "Ga", "N", "Al", "N", "Al", "N", "Al", "N", "Al", "N", "Ga", "N", "Ga", "N", "Ga", "N", "Ga", "N", "Al", "N", "Al", "N", "Al", "N", "Al", "N", "Ga", "N", "Ga", "N", "Ga", "N", "Ga", "N", "Al", "N", "Al", "N", "Al", "N", "Al", "N", "Ga", "N", "Ga", "N", "Ga", "N", "Ga", "N", "Al", "N", "Al", "N", "Al", "N", "Al", "N", "Ga", "N", "Ga", "N", "Ga", "N", "Ga", "N", "Al", "Al", "Al", "Al", "N", "N", "N", "N", "N", "N", "N", "N", "Ga", "Ga", "Ga", "Ga", "Al", "Al", "Al", "Al", "N", "N", "N", "N", "N", "N", "N", "N", "Ga", "Ga", "Ga", "Ga", "La", "La", "La", "Zn", "Zn", "Zn", "Zn", "Zn", "Zn", "Zn", "Zn", "Zn", "Zn", "Zn", "Zn", "Zn", "Zn", "Zn", "La", "La", "La", "Zn", "Zn", "Zn", "Zn", "Zn", "Zn", "Zn", "Zn", "Zn", "Zn", "Zn", "Zn", "Zn", "Zn", "Zn", "La", "La", "La", "Zn", "Zn", "Zn"], "cartesian_positions_angstrom": [[-11.009, 5.019, -18.345], [-2.778, 5.086, -18.184], [-6.66, 5.083, -18.183], [-0.593, 3.76, -17.999], [-8.845, 3.759, -17.997], [-4.715, 3.55, -17.863], [-8.882, 1.215, -17.868], [-0.557, 1.213, -17.871], [-11.012, 2.509, -17.218], [-6.808, 2.474, -16.923], [-2.628, 2.472, -16.923], [-4.72, 0.905, -16.683], [-0.329, 2.679, -15.719], [-9.115, 2.684, -15.719], [-4.723, 3.051, -15.266], [-7.506, 5.107, -14.764], [-1.934, 5.102, -14.764], [-11.012, 0.119, -14.75], [-4.722, 5.148, -13.918], [-0.294, 2.502, -13.239], [-9.154, 2.504, -13.242], [-9.366, 0.592, -13.21], [-0.075, 0.591, -13.209], [-3.058, 2.591, -13.14], [-6.38, 2.594, -13.137], [-3.166, 0.682, -12.985], [-6.277, 0.685, -12.981], [-9.421, 3.204, -11.455], [-0.017, 3.203, -11.454], [-0.014, 5.112, -11.419], [-9.422, 5.113, -11.42], [-3.16, 3.24, -11.319], [-6.278, 3.241, -11.317], [-3.152, 5.131, -11.252], [-6.285, 5.131, -11.249], [-11.01, 2.523, -10.534], [-11.009, 0.565, -10.503], [-1.547, 0.587, -10.421], [-7.891, 0.588, -10.42], [-1.566, 2.543, -10.431], [-7.872, 2.543, -10.431], [-4.718, 2.541, -10.402], [-4.718, 0.594, -10.35], [-11.009, 3.199, -8.705], [-11.009, 5.1, -8.667], [-1.556, 5.107, -8.608], [-7.88, 5.107, -8.607], [-1.565, 3.212, -8.633], [-7.873, 3.212, -8.632], [-4.719, 3.214, -8.597], [-4.718, 5.104, -8.563], [-12.563, 0.579, -7.726], [-9.456, 0.579, -7.726], [-6.307, 0.582, -7.7], [-3.13, 0.582, -7.7], [-12.565, 2.544, -7.734], [-9.454, 2.544, -7.734], [-3.137, 2.545, -7.706], [-6.3, 2.545, -7.706], [-6.294, 0.008, -5.887], [-6.293, 3.212, -5.9], [-3.14, 0.008, -5.887], [-3.143, 3.212, -5.9], [-12.576, 0.009, -5.904], [-12.578, 3.209, -5.919], [-9.441, 0.009, -5.903], [-9.44, 3.209, -5.919], [-7.864, 2.55, -4.994], [-7.864, 0.584, -4.994], [-4.718, 2.55, -4.994], [-4.718, 0.584, -4.994], [-1.573, 2.55, -4.994], [-1.573, 0.584, -4.994], [-11.009, 2.55, -4.994], [-11.009, 0.584, -4.994], [-4.718, 0.012, -3.178], [-4.718, 3.217, -3.178], [-1.573, 0.012, -3.178], [-1.573, 3.217, -3.178], [-11.009, 0.012, -3.178], [-11.009, 3.217, -3.178], [-7.864, 0.012, -3.178], [-7.864, 3.217, -3.178], [-6.291, 2.55, -2.27], [-6.291, 0.584, -2.27], [-3.145, 2.55, -2.27], [-3.145, 0.584, -2.27], [-12.582, 2.55, -2.27], [-12.582, 0.584, -2.27], [-9.436, 2.55, -2.27], [-9.436, 0.584, -2.27], [-3.145, 0.012, -0.454], [-3.145, 3.217, -0.454], [-12.582, 0.012, -0.454], [-12.582, 3.217, -0.454], [-9.436, 0.012, -0.454], [-9.436, 3.217, -0.454], [-6.291, 0.012, -0.454], [-6.291, 3.217, -0.454], [-4.718, 2.55, 0.454], [-4.718, 0.584, 0.454], [-1.573, 2.55, 0.454], [-1.573, 0.584, 0.454], [-11.009, 2.55, 0.454], [-11.009, 0.584, 0.454], [-7.864, 2.55, 0.454], [-7.864, 0.584, 0.454], [-1.573, 0.012, 2.27], [-1.573, 3.217, 2.27], [-11.009, 0.012, 2.27], [-11.009, 3.217, 2.27], [-7.864, 0.012, 2.27], [-7.864, 3.217, 2.27], [-4.718, 0.012, 2.27], [-4.718, 3.217, 2.27], [-3.145, 2.55, 3.178], [-3.145, 0.584, 3.178], [-12.582, 2.55, 3.178], [-12.582, 0.584, 3.178], [-9.436, 2.55, 3.178], [-9.436, 0.584, 3.178], [-6.291, 2.55, 3.178], [-6.291, 0.584, 3.178], [-12.582, 0.012, 4.994], [-12.582, 3.217, 4.994], [-9.436, 0.012, 4.994], [-9.436, 3.217, 4.994], [-6.291, 0.012, 4.994], [-6.291, 3.217, 4.994], [-3.145, 0.012, 4.994], [-3.145, 3.217, 4.994], [-1.572, 2.554, 5.905], [-1.573, 0.589, 5.899], [-11.009, 2.554, 5.905], [-11.01, 0.589, 5.896], [-7.866, 2.552, 5.896], [-7.865, 0.589, 5.9], [-4.715, 2.552, 5.896], [-4.717, 0.589, 5.901], [-11.008, 5.112, 7.69], [-1.574, 5.112, 7.694], [-7.865, 5.115, 7.704], [-4.715, 5.115, 7.706], [-4.708, 3.22, 7.724], [-7.874, 3.22, 7.725], [-11.012, 3.217, 7.746], [-1.569, 3.217, 7.746], [-12.58, 0.59, 8.592], [-9.45, 0.59, 8.603], [-6.291, 0.593, 8.602], [-3.134, 0.59, 8.608], [-6.291, 2.549, 8.591], [-3.147, 2.552, 8.639], [-9.434, 2.552, 8.642], [0.001, 2.552, 8.656], [-12.574, 5.102, 10.356], [-9.482, 5.117, 10.39], [-3.101, 5.118, 10.4], [-6.294, 5.128, 10.411], [-6.291, 3.239, 10.406], [-3.16, 3.225, 10.5], [-9.424, 3.225, 10.506], [-12.58, 3.214, 10.531], [-7.894, 0.613, 11.254], [-4.696, 0.615, 11.261], [-1.537, 0.569, 11.341], [-11.035, 0.564, 11.355], [-4.772, 2.561, 11.367], [-7.808, 2.562, 11.376], [-1.604, 2.543, 11.449], [-10.98, 2.541, 11.457], [-0.049, 0.224, 13.323], [-8.58, 0.223, 13.463], [-4.137, 0.23, 13.505], [-6.359, 2.84, 13.738], [-2.052, 2.838, 13.938], [-10.632, 2.834, 13.958], [-4.246, 2.76, 15.358], [-8.456, 2.754, 15.361], [-0.053, 2.741, 15.461], [-6.351, 1.47, 16.012], [-6.353, 4.037, 16.057], [-2.161, 1.475, 16.148], [-10.537, 1.474, 16.166], [-2.159, 4.031, 16.186], [-10.536, 4.026, 16.211], [-0.058, 0.205, 16.767], [-8.424, 0.207, 16.785], [-4.275, 0.208, 16.797], [-0.05, 2.754, 18.565], [-4.269, 2.756, 18.516], [-8.426, 2.756, 18.527], [-10.543, 0.212, 18.523], [-2.145, 0.208, 18.506], [-6.36, 0.208, 18.467], [-0.047, 0.202, 20.224], [-4.255, 0.206, 20.164], [-8.451, 0.202, 20.198], [-10.537, 1.48, 20.932], [-2.149, 1.484, 20.901], [-6.359, 1.484, 20.889], [-10.537, 4.03, 20.971], [-2.149, 4.033, 20.926], [-6.359, 4.033, 20.913], [-0.047, 2.755, 21.689], [-4.255, 2.758, 21.624], [-8.45, 2.756, 21.674], [-0.037, 0.221, 23.354], [-4.251, 0.212, 23.277], [-8.456, 0.223, 23.348], [-10.539, 2.711, 23.416], [-2.155, 2.767, 23.31], [-6.353, 2.767, 23.304]]}, "structure_relaxed_in_r2scan": {"lattice_angstrom": [[0.0, 5.098, 0.0], [-12.582, 0.0, 0.0], [-5.819, -2.183, 43.628]], "species": ["Zn", "Zn", "Zn", "Zn", "Zn", "Zn", "Zn", "Zn", "Zn", "Zn", "Zn", "Zn", "Zn", "Zn", "Zn", "La", "La", "La", "Zn", "Ga", "Ga", "N", "N", "Ga", "Ga", "N", "N", "N", "N", "Al", "Al", "N", "N", "Al", "Al", "Ga", "N", "N", "N", "Ga", "Ga", "Ga", "N", "N", "Al", "Al", "Al", "N", "N", "N", "Al", "N", "N", "N", "N", "Ga", "Ga", "Ga", "Ga", "Al", "N", "Al", "N", "Al", "N", "Al", "N", "Ga", "N", "Ga", "N", "Ga", "N", "Ga", "N", "Al", "N", "Al", "N", "Al", "N", "Al", "N", "Ga", "N", "Ga", "N", "Ga", "N", "Ga", "N", "Al", "N", "Al", "N", "Al", "N", "Al", "N", "Ga", "N", "Ga", "N", "Ga", "N", "Ga", "N", "Al", "N", "Al", "N", "Al", "N", "Al", "N", "Ga", "N", "Ga", "N", "Ga", "N", "Ga", "N", "Al", "N", "Al", "N", "Al", "N", "Al", "N", "Ga", "N", "Ga", "N", "Ga", "N", "Ga", "N", "Al", "Al", "Al", "Al", "N", "N", "N", "N", "N", "N", "N", "N", "Ga", "Ga", "Ga", "Ga", "Al", "Al", "Al", "Al", "N", "N", "N", "N", "N", "N", "N", "N", "Ga", "Ga", "Ga", "Ga", "La", "La", "La", "Zn", "Zn", "Zn", "Zn", "Zn", "Zn", "Zn", "Zn", "Zn", "Zn", "Zn", "Zn", "Zn", "Zn", "Zn", "La", "La", "La", "Zn", "Zn", "Zn", "Zn", "Zn", "Zn", "Zn", "Zn", "Zn", "Zn", "Zn", "Zn", "Zn", "Zn", "Zn", "La", "La", "La", "Zn", "Zn", "Zn"], "cartesian_positions_angstrom": [[-11.011, 4.957, -18.3], [-2.759, 5.011, -18.191], [-6.681, 5.011, -18.183], [-0.587, 3.682, -18.014], [-8.852, 3.68, -18.016], [-4.719, 3.476, -17.934], [-8.875, 1.131, -17.853], [-0.565, 1.13, -17.851], [-11.011, 2.396, -17.236], [-6.804, 2.428, -16.939], [-2.635, 2.429, -16.942], [-4.72, 0.871, -16.666], [-0.331, 2.638, -15.722], [-9.107, 2.637, -15.723], [-4.72, 3.064, -15.267], [-7.534, 5.073, -14.737], [-1.906, 5.074, -14.74], [-11.009, 0.054, -14.678], [-4.718, 5.241, -13.986], [-0.242, 2.534, -13.234], [-9.194, 2.536, -13.234], [-9.362, 0.618, -13.181], [-0.075, 0.617, -13.183], [-3.052, 2.606, -13.156], [-6.389, 2.606, -13.154], [-3.168, 0.705, -12.993], [-6.268, 0.704, -12.993], [-9.422, 3.224, -11.428], [-0.015, 3.223, -11.43], [-0.018, 5.13, -11.398], [-9.418, 5.13, -11.398], [-3.159, 3.257, -11.324], [-6.278, 3.257, -11.323], [-3.155, 5.147, -11.265], [-6.282, 5.146, -11.264], [-11.009, 2.542, -10.522], [-11.01, 0.584, -10.484], [-1.555, 0.606, -10.412], [-7.882, 0.606, -10.412], [-1.571, 2.561, -10.44], [-7.866, 2.561, -10.439], [-4.718, 2.559, -10.416], [-4.718, 0.612, -10.354], [-11.009, 3.211, -8.689], [-11.009, 5.111, -8.658], [-1.561, 5.118, -8.609], [-7.875, 5.118, -8.608], [-1.566, 3.223, -8.63], [-7.87, 3.223, -8.63], [-4.718, 3.224, -8.601], [-4.718, 5.116, -8.571], [-12.567, 0.589, -7.721], [-9.452, 0.589, -7.721], [-6.304, 0.592, -7.697], [-3.133, 0.592, -7.697], [-12.568, 2.551, -7.733], [-9.451, 2.551, -7.733], [-3.139, 2.553, -7.71], [-6.298, 2.553, -7.709], [-6.294, 0.011, -5.889], [-6.293, 3.216, -5.898], [-3.142, 0.011, -5.889], [-3.143, 3.216, -5.898], [-12.578, 0.012, -5.903], [-12.578, 3.213, -5.915], [-9.44, 0.012, -5.903], [-9.439, 3.213, -5.915], [-7.864, 2.55, -4.994], [-7.864, 0.584, -4.994], [-4.718, 2.55, -4.994], [-4.718, 0.584, -4.994], [-1.573, 2.55, -4.994], [-1.573, 0.584, -4.994], [-11.009, 2.55, -4.994], [-11.009, 0.584, -4.994], [-4.718, 0.012, -3.178], [-4.718, 3.217, -3.178], [-1.573, 0.012, -3.178], [-1.573, 3.217, -3.178], [-11.009, 0.012, -3.178], [-11.009, 3.217, -3.178], [-7.864, 0.012, -3.178], [-7.864, 3.217, -3.178], [-6.291, 2.55, -2.27], [-6.291, 0.584, -2.27], [-3.145, 2.55, -2.27], [-3.145, 0.584, -2.27], [-12.582, 2.55, -2.27], [-12.582, 0.584, -2.27], [-9.436, 2.55, -2.27], [-9.436, 0.584, -2.27], [-3.145, 0.012, -0.454], [-3.145, 3.217, -0.454], [-12.582, 0.012, -0.454], [-12.582, 3.217, -0.454], [-9.436, 0.012, -0.454], [-9.436, 3.217, -0.454], [-6.291, 0.012, -0.454], [-6.291, 3.217, -0.454], [-4.718, 2.55, 0.454], [-4.718, 0.584, 0.454], [-1.573, 2.55, 0.454], [-1.573, 0.584, 0.454], [-11.009, 2.55, 0.454], [-11.009, 0.584, 0.454], [-7.864, 2.55, 0.454], [-7.864, 0.584, 0.454], [-1.573, 0.012, 2.27], [-1.573, 3.217, 2.27], [-11.009, 0.012, 2.27], [-11.009, 3.217, 2.27], [-7.864, 0.012, 2.27], [-7.864, 3.217, 2.27], [-4.718, 0.012, 2.27], [-4.718, 3.217, 2.27], [-3.145, 2.55, 3.178], [-3.145, 0.584, 3.178], [-12.582, 2.55, 3.178], [-12.582, 0.584, 3.178], [-9.436, 2.55, 3.178], [-9.436, 0.584, 3.178], [-6.291, 2.55, 3.178], [-6.291, 0.584, 3.178], [-12.582, 0.012, 4.994], [-12.582, 3.217, 4.994], [-9.436, 0.012, 4.994], [-9.436, 3.217, 4.994], [-6.291, 0.012, 4.994], [-6.291, 3.217, 4.994], [-3.145, 0.012, 4.994], [-3.145, 3.217, 4.994], [-1.573, 2.555, 5.909], [-1.573, 0.592, 5.889], [-11.008, 2.555, 5.91], [-11.008, 0.592, 5.888], [-7.866, 2.551, 5.897], [-7.865, 0.59, 5.895], [-4.716, 2.551, 5.896], [-4.717, 0.59, 5.894], [-11.003, 5.116, 7.688], [-1.579, 5.116, 7.69], [-7.866, 5.114, 7.706], [-4.717, 5.114, 7.706], [-4.709, 3.22, 7.712], [-7.875, 3.22, 7.715], [-11.01, 3.221, 7.743], [-1.571, 3.221, 7.742], [-12.581, 0.604, 8.562], [-9.446, 0.596, 8.597], [-6.292, 0.595, 8.594], [-3.138, 0.595, 8.598], [-6.292, 2.551, 8.591], [-3.152, 2.554, 8.645], [-9.43, 2.555, 8.652], [-0.0, 2.561, 8.662], [-12.577, 5.117, 10.328], [-9.484, 5.124, 10.401], [-3.101, 5.125, 10.405], [-6.296, 5.128, 10.414], [-6.292, 3.239, 10.389], [-3.169, 3.23, 10.484], [-9.416, 3.229, 10.495], [-12.583, 3.231, 10.517], [-7.892, 0.613, 11.261], [-4.696, 0.615, 11.262], [-1.531, 0.59, 11.301], [-11.048, 0.587, 11.315], [-4.777, 2.567, 11.378], [-7.801, 2.568, 11.396], [-1.61, 2.557, 11.457], [-10.979, 2.554, 11.463], [-0.048, 0.193, 13.283], [-8.468, 0.21, 13.502], [-4.23, 0.217, 13.525], [-6.352, 2.804, 13.705], [-2.088, 2.813, 13.908], [-10.596, 2.81, 13.929], [-4.239, 2.753, 15.403], [-8.46, 2.75, 15.414], [-0.053, 2.735, 15.442], [-6.351, 1.486, 16.051], [-6.35, 4.03, 16.054], [-2.156, 1.468, 16.133], [-10.538, 1.465, 16.151], [-2.157, 4.017, 16.191], [-10.538, 4.016, 16.211], [-0.057, 0.204, 16.749], [-8.433, 0.208, 16.808], [-4.263, 0.213, 16.806], [-0.056, 2.75, 18.582], [-4.265, 2.761, 18.554], [-8.435, 2.755, 18.582], [-10.544, 0.205, 18.536], [-2.141, 0.209, 18.522], [-6.358, 0.214, 18.493], [-0.05, 0.2, 20.259], [-4.254, 0.207, 20.214], [-8.449, 0.202, 20.25], [-10.54, 1.469, 20.977], [-2.145, 1.478, 20.962], [-6.358, 1.478, 20.966], [-10.541, 4.032, 21.013], [-2.149, 4.035, 20.988], [-6.353, 4.035, 20.983], [-0.045, 2.755, 21.696], [-4.251, 2.76, 21.649], [-8.455, 2.756, 21.704], [-0.075, 0.217, 23.412], [-4.253, 0.212, 23.333], [-8.419, 0.217, 23.41], [-10.536, 2.675, 23.471], [-2.153, 2.756, 23.373], [-6.35, 2.756, 23.373]]}}, {"contact_face": "(0001)", "contact_strains_percent": [0.4, -6.0], "area_angstrom2": 48.1, "formula": "Al26Ga27La9N54Zn33", "electron_barrier_eV": 1.95, "hole_barrier_eV": 2.23, "interface_energy_J_per_m2": 0.94, "rough_electron_barrier_at_the_opposite_face_eV": 1.8, "k_mesh": [6, 4, 1], "largest_force_eV_per_angstrom": 0.067, "relaxation_settled": true, "thickest_mixed_layer_angstrom": 0.0, "contact_atoms": 42, "contact_atoms_over_3.6_angstrom_from_the_semiconductors": 32, "structure_from_the_learned_potential": {"lattice_angstrom": [[0.0, 5.098, 0.0], [-9.436, 0.0, 0.0], [1.542, 2.466, 40.827]], "species": ["Zn", "Zn", "Zn", "Zn", "Zn", "Zn", "Zn", "Zn", "Zn", "Zn", "La", "La", "La", "N", "N", "N", "Al", "Al", "Ga", "N", "Ga", "N", "Ga", "N", "N", "Al", "Al", "Al", "N", "N", "N", "N", "Ga", "N", "Ga", "Ga", "Al", "N", "Al", "N", "Al", "N", "Ga", "N", "Ga", "N", "Ga", "N", "Al", "N", "Al", "N", "Al", "N", "Ga", "N", "Ga", "N", "Ga", "N", "Al", "N", "Al", "N", "Al", "N", "Ga", "N", "Ga", "N", "Ga", "N", "Al", "N", "Al", "N", "Al", "N", "Ga", "N", "Ga", "N", "Ga", "N", "Al", "N", "Al", "N", "Al", "N", "Ga", "N", "Ga", "N", "Ga", "N", "Al", "Al", "Al", "N", "N", "N", "N", "N", "N", "Ga", "Ga", "Ga", "Al", "Al", "Al", "N", "N", "N", "N", "N", "N", "Ga", "Ga", "Ga", "La", "La", "Zn", "Zn", "Zn", "Zn", "Zn", "Zn", "Zn", "Zn", "Zn", "Zn", "Zn", "La", "La", "Zn", "Zn", "Zn", "Zn", "Zn", "Zn", "Zn", "Zn", "Zn", "Zn", "La", "La", "Zn", "Zn"], "cartesian_positions_angstrom": [[-9.005, 2.857, -16.36], [-2.08, 1.531, -16.341], [-6.654, 1.585, -16.21], [-6.658, 4.091, -16.195], [-1.985, 4.084, -16.201], [-4.332, 0.258, -16.033], [-9.027, 0.327, -15.246], [-1.101, 2.585, -14.287], [-6.059, 0.301, -14.076], [-2.457, 0.317, -14.037], [-4.082, 2.862, -13.608], [-7.62, 2.812, -13.384], [-0.119, 0.174, -11.914], [-9.365, 2.835, -11.58], [-6.261, 3.175, -11.444], [-3.204, 3.217, -11.419], [-6.235, 5.064, -11.336], [-3.218, 5.09, -11.312], [-1.602, 2.572, -10.522], [-4.734, 0.601, -10.438], [-4.732, 2.548, -10.424], [-7.716, 0.569, -10.401], [-7.822, 2.501, -10.386], [-1.761, 0.636, -10.375], [-1.566, 3.219, -8.688], [-7.846, 5.097, -8.616], [-1.596, 5.112, -8.612], [-4.721, 5.109, -8.598], [-4.722, 3.215, -8.632], [-7.858, 3.206, -8.627], [-0.002, 0.58, -7.738], [-6.286, 0.578, -7.698], [-3.133, 2.547, -7.73], [-3.157, 0.584, -7.698], [-0.013, 2.546, -7.732], [-6.285, 2.538, -7.699], [-6.289, 0.008, -5.885], [-6.291, 3.213, -5.902], [-3.147, 0.008, -5.887], [-3.143, 3.211, -5.918], [-9.436, 0.01, -5.903], [-9.438, 3.21, -5.921], [-7.864, 2.55, -4.994], [-7.864, 0.584, -4.994], [-4.718, 2.55, -4.994], [-4.718, 0.584, -4.994], [-1.573, 2.55, -4.994], [-1.573, 0.584, -4.994], [-4.718, 0.012, -3.178], [-4.718, 3.217, -3.178], [-1.573, 0.012, -3.178], [-1.573, 3.217, -3.178], [-7.864, 0.012, -3.178], [-7.864, 3.217, -3.178], [-6.291, 2.55, -2.27], [-6.291, 0.584, -2.27], [-3.145, 2.55, -2.27], [-3.145, 0.584, -2.27], [-9.436, 2.55, -2.27], [-9.436, 0.584, -2.27], [-3.145, 0.012, -0.454], [-3.145, 3.217, -0.454], [-9.436, 0.012, -0.454], [-9.436, 3.217, -0.454], [-6.291, 0.012, -0.454], [-6.291, 3.217, -0.454], [-4.718, 2.55, 0.454], [-4.718, 0.584, 0.454], [-1.573, 2.55, 0.454], [-1.573, 0.584, 0.454], [-7.864, 2.55, 0.454], [-7.864, 0.584, 0.454], [-1.573, 0.012, 2.27], [-1.573, 3.217, 2.27], [-7.864, 0.012, 2.27], [-7.864, 3.217, 2.27], [-4.718, 0.012, 2.27], [-4.718, 3.217, 2.27], [-3.145, 2.55, 3.178], [-3.145, 0.584, 3.178], [-9.436, 2.55, 3.178], [-9.436, 0.584, 3.178], [-6.291, 2.55, 3.178], [-6.291, 0.584, 3.178], [-9.436, 0.012, 4.994], [-9.436, 3.217, 4.994], [-6.291, 0.012, 4.994], [-6.291, 3.217, 4.994], [-3.145, 0.012, 4.994], [-3.145, 3.217, 4.994], [-1.573, 2.552, 5.904], [-1.573, 0.586, 5.908], [-7.863, 2.553, 5.9], [-7.868, 0.589, 5.898], [-4.716, 2.555, 5.901], [-4.715, 0.592, 5.888], [-4.703, 5.114, 7.676], [-7.882, 5.115, 7.698], [-1.57, 5.112, 7.716], [-1.573, 3.216, 7.737], [-7.861, 3.22, 7.734], [-4.711, 3.22, 7.741], [-6.282, 0.604, 8.546], [-3.155, 0.588, 8.608], [-0.006, 0.586, 8.63], [-6.288, 2.562, 8.63], [0.001, 2.545, 8.633], [-3.137, 2.551, 8.652], [-6.262, 5.121, 10.291], [-3.18, 5.109, 10.398], [-0.008, 5.118, 10.461], [-9.426, 3.223, 10.463], [-3.131, 3.216, 10.508], [-6.278, 3.237, 10.512], [-7.817, 0.603, 11.243], [-4.751, 0.564, 11.334], [-1.617, 0.59, 11.324], [-7.882, 2.538, 11.39], [-1.535, 2.562, 11.442], [-4.69, 2.538, 11.45], [-6.527, 0.145, 13.182], [-2.509, 0.235, 13.497], [-0.155, 2.888, 13.633], [-4.518, 2.803, 13.962], [-7.458, 2.721, 15.016], [-0.411, 1.458, 15.823], [-0.419, 4.064, 15.866], [-2.754, 2.744, 15.856], [-5.149, 1.43, 15.942], [-5.163, 4.051, 15.991], [-7.542, 0.199, 16.151], [-1.149, 2.743, 18.075], [-5.821, 0.209, 18.172], [-2.765, 0.195, 18.075], [-7.508, 2.758, 18.203], [-4.403, 2.74, 18.114], [-9.17, 0.21, 18.135], [-5.109, 1.478, 20.29], [-0.445, 4.03, 20.263], [-0.441, 1.473, 20.259], [-5.107, 4.025, 20.29], [-2.785, 2.75, 20.258], [-7.495, 0.204, 20.271], [-1.19, 2.717, 22.393], [-5.829, 0.211, 22.423], [-2.777, 0.187, 22.424], [-7.507, 2.764, 22.333], [-4.395, 2.742, 22.476], [-9.147, 0.223, 22.424]]}, "structure_relaxed_in_r2scan": {"lattice_angstrom": [[0.0, 5.098, 0.0], [-9.436, 0.0, 0.0], [1.581, 2.434, 40.902]], "species": ["Zn", "Zn", "Zn", "Zn", "Zn", "Zn", "Zn", "Zn", "Zn", "Zn", "La", "La", "La", "N", "N", "N", "Al", "Al", "Ga", "N", "Ga", "N", "Ga", "N", "N", "Al", "Al", "Al", "N", "N", "N", "N", "Ga", "N", "Ga", "Ga", "Al", "N", "Al", "N", "Al", "N", "Ga", "N", "Ga", "N", "Ga", "N", "Al", "N", "Al", "N", "Al", "N", "Ga", "N", "Ga", "N", "Ga", "N", "Al", "N", "Al", "N", "Al", "N", "Ga", "N", "Ga", "N", "Ga", "N", "Al", "N", "Al", "N", "Al", "N", "Ga", "N", "Ga", "N", "Ga", "N", "Al", "N", "Al", "N", "Al", "N", "Ga", "N", "Ga", "N", "Ga", "N", "Al", "Al", "Al", "N", "N", "N", "N", "N", "N", "Ga", "Ga", "Ga", "Al", "Al", "Al", "N", "N", "N", "N", "N", "N", "Ga", "Ga", "Ga", "La", "La", "Zn", "Zn", "Zn", "Zn", "Zn", "Zn", "Zn", "Zn", "Zn", "Zn", "Zn", "La", "La", "Zn", "Zn", "Zn", "Zn", "Zn", "Zn", "Zn", "Zn", "Zn", "Zn", "La", "La", "Zn", "Zn"], "cartesian_positions_angstrom": [[-9.007, 2.902, -16.424], [-2.056, 1.552, -16.406], [-6.668, 1.622, -16.226], [-6.684, 4.126, -16.223], [-1.97, 4.115, -16.262], [-4.32, 0.267, -16.112], [-9.096, 0.362, -15.301], [-1.083, 2.581, -14.354], [-6.045, 0.336, -14.107], [-2.466, 0.341, -14.092], [-4.092, 2.874, -13.679], [-7.599, 2.859, -13.423], [-0.103, 0.195, -11.938], [-9.364, 2.862, -11.546], [-6.273, 3.19, -11.41], [-3.212, 3.22, -11.42], [-6.233, 5.068, -11.314], [-3.205, 5.083, -11.321], [-1.604, 2.577, -10.538], [-4.721, 0.598, -10.43], [-4.73, 2.548, -10.435], [-7.715, 0.579, -10.388], [-7.829, 2.514, -10.389], [-1.748, 0.631, -10.379], [-1.568, 3.218, -8.679], [-7.847, 5.101, -8.619], [-1.591, 5.113, -8.623], [-4.718, 5.107, -8.602], [-4.722, 3.212, -8.621], [-7.86, 3.21, -8.608], [-0.002, 0.585, -7.729], [-6.283, 0.582, -7.691], [-3.132, 2.547, -7.736], [-3.153, 0.586, -7.694], [-0.016, 2.547, -7.735], [-6.286, 2.538, -7.702], [-6.289, 0.007, -5.89], [-6.291, 3.212, -5.894], [-3.147, 0.008, -5.894], [-3.142, 3.21, -5.911], [-9.437, 0.01, -5.908], [-9.439, 3.21, -5.912], [-7.864, 2.55, -4.994], [-7.864, 0.584, -4.994], [-4.718, 2.55, -4.994], [-4.718, 0.584, -4.994], [-1.573, 2.55, -4.994], [-1.573, 0.584, -4.994], [-4.718, 0.012, -3.178], [-4.718, 3.217, -3.178], [-1.573, 0.012, -3.178], [-1.573, 3.217, -3.178], [-7.864, 0.012, -3.178], [-7.864, 3.217, -3.178], [-6.291, 2.55, -2.27], [-6.291, 0.584, -2.27], [-3.145, 2.55, -2.27], [-3.145, 0.584, -2.27], [-9.436, 2.55, -2.27], [-9.436, 0.584, -2.27], [-3.145, 0.012, -0.454], [-3.145, 3.217, -0.454], [-9.436, 0.012, -0.454], [-9.436, 3.217, -0.454], [-6.291, 0.012, -0.454], [-6.291, 3.217, -0.454], [-4.718, 2.55, 0.454], [-4.718, 0.584, 0.454], [-1.573, 2.55, 0.454], [-1.573, 0.584, 0.454], [-7.864, 2.55, 0.454], [-7.864, 0.584, 0.454], [-1.573, 0.012, 2.27], [-1.573, 3.217, 2.27], [-7.864, 0.012, 2.27], [-7.864, 3.217, 2.27], [-4.718, 0.012, 2.27], [-4.718, 3.217, 2.27], [-3.145, 2.55, 3.178], [-3.145, 0.584, 3.178], [-9.436, 2.55, 3.178], [-9.436, 0.584, 3.178], [-6.291, 2.55, 3.178], [-6.291, 0.584, 3.178], [-9.436, 0.012, 4.994], [-9.436, 3.217, 4.994], [-6.291, 0.012, 4.994], [-6.291, 3.217, 4.994], [-3.145, 0.012, 4.994], [-3.145, 3.217, 4.994], [-1.575, 2.551, 5.91], [-1.573, 0.588, 5.896], [-7.862, 2.553, 5.907], [-7.868, 0.591, 5.887], [-4.718, 2.555, 5.911], [-4.716, 0.593, 5.878], [-4.708, 5.116, 7.678], [-7.886, 5.116, 7.698], [-1.574, 5.112, 7.716], [-1.581, 3.216, 7.726], [-7.861, 3.22, 7.726], [-4.717, 3.222, 7.738], [-6.288, 0.61, 8.532], [-3.158, 0.594, 8.59], [-0.008, 0.59, 8.613], [-6.292, 2.565, 8.651], [-0.005, 2.546, 8.632], [-3.142, 2.553, 8.667], [-6.268, 5.127, 10.29], [-3.188, 5.117, 10.394], [-0.017, 5.125, 10.464], [-9.436, 3.228, 10.435], [-3.14, 3.222, 10.499], [-6.291, 3.243, 10.516], [-7.82, 0.61, 11.229], [-4.759, 0.581, 11.306], [-1.625, 0.599, 11.292], [-7.908, 2.543, 11.395], [-1.536, 2.571, 11.456], [-4.696, 2.548, 11.483], [-6.519, 0.142, 13.176], [-2.474, 0.22, 13.497], [-0.198, 2.848, 13.647], [-4.542, 2.786, 13.973], [-7.458, 2.713, 15.064], [-0.399, 1.45, 15.865], [-0.411, 4.07, 15.883], [-2.754, 2.738, 15.912], [-5.126, 1.417, 15.936], [-5.149, 4.055, 15.993], [-7.491, 0.199, 16.193], [-1.117, 2.745, 18.065], [-5.778, 0.206, 18.18], [-2.743, 0.195, 18.173], [-7.485, 2.756, 18.282], [-4.402, 2.739, 18.114], [-9.154, 0.206, 18.123], [-5.088, 1.476, 20.314], [-0.431, 4.033, 20.272], [-0.437, 1.464, 20.268], [-5.085, 4.023, 20.317], [-2.762, 2.75, 20.292], [-7.471, 0.198, 20.288], [-1.135, 2.714, 22.418], [-5.795, 0.214, 22.463], [-2.759, 0.184, 22.427], [-7.477, 2.767, 22.323], [-4.401, 2.739, 22.519], [-9.116, 0.227, 22.443]]}}, {"contact_face": "(10-11)", "contact_strains_percent": [-0.2, -6.0], "area_angstrom2": 64.1, "formula": "Al36Ga40La10N76Zn41", "electron_barrier_eV": 1.54, "hole_barrier_eV": 2.65, "interface_energy_J_per_m2": 1.28, "rough_electron_barrier_at_the_opposite_face_eV": 2.06, "k_mesh": [6, 2, 1], "largest_force_eV_per_angstrom": 0.098, "relaxation_settled": true, "thickest_mixed_layer_angstrom": 0.0, "contact_atoms": 51, "contact_atoms_over_3.6_angstrom_from_the_semiconductors": 33, "structure_from_the_learned_potential": {"lattice_angstrom": [[0.0, 5.098, 0.0], [-12.582, 0.0, 0.0], [-3.564, 0.062, 40.91]], "species": ["La", "Zn", "Zn", "Zn", "Zn", "La", "Zn", "Zn", "Zn", "Zn", "Zn", "Zn", "Zn", "La", "La", "Zn", "Zn", "Ga", "Ga", "Ga", "N", "Ga", "N", "N", "N", "N", "N", "Al", "N", "Al", "Al", "N", "Al", "Ga", "N", "N", "Ga", "Ga", "N", "Ga", "N", "N", "Al", "Al", "Al", "N", "N", "Al", "N", "N", "N", "N", "N", "Ga", "Ga", "Ga", "Ga", "Al", "N", "Al", "N", "Al", "N", "Al", "N", "Ga", "N", "Ga", "N", "Ga", "N", "Ga", "N", "Al", "N", "Al", "N", "Al", "N", "Al", "N", "Ga", "N", "Ga", "N", "Ga", "N", "Ga", "N", "Al", "N", "Al", "N", "Al", "N", "Al", "N", "Ga", "N", "Ga", "N", "Ga", "N", "Ga", "N", "Al", "N", "Al", "N", "Al", "N", "Al", "N", "Ga", "N", "Ga", "N", "Ga", "N", "Ga", "N", "Al", "N", "Al", "N", "Al", "N", "Al", "N", "Ga", "N", "Ga", "N", "Ga", "N", "Ga", "N", "Al", "Al", "Al", "Al", "N", "N", "N", "N", "N", "N", "N", "N", "Ga", "Ga", "Ga", "Ga", "Al", "Al", "Al", "Al", "N", "N", "N", "N", "N", "N", "N", "N", "Ga", "Ga", "Ga", "Ga", "La", "Zn", "La", "Zn", "Zn", "Zn", "Zn", "Zn", "Zn", "Zn", "La", "La", "Zn", "Zn", "Zn", "Zn", "Zn", "Zn", "Zn", "Zn", "Zn", "Zn", "La", "La", "Zn", "Zn", "Zn", "Zn", "Zn", "Zn", "Zn", "Zn", "Zn", "Zn"], "cartesian_positions_angstrom": [[-1.153, 2.255, -18.274], [-4.43, 3.648, -18.073], [-10.696, 3.508, -18.145], [-10.716, 0.987, -18.123], [-4.418, 1.002, -18.0], [-7.518, 4.835, -17.898], [-0.056, 4.749, -17.251], [-6.128, 2.322, -16.667], [-9.073, 2.175, -16.665], [-2.421, 4.922, -16.637], [-3.343, 2.418, -16.022], [-1.1, 3.194, -15.252], [-7.761, 3.281, -15.027], [-10.912, 5.068, -14.729], [-4.85, 4.991, -14.661], [-7.877, 0.468, -14.179], [-1.582, 0.374, -14.143], [-3.407, 2.477, -13.234], [-12.343, 2.562, -13.212], [-9.585, 2.583, -13.187], [-12.524, 0.646, -13.144], [-6.278, 2.576, -13.134], [-3.203, 0.591, -13.105], [-9.474, 0.664, -13.072], [-6.281, 0.678, -13.04], [-3.16, 3.196, -11.435], [-12.572, 3.221, -11.402], [-12.577, 5.122, -11.374], [-9.429, 3.237, -11.359], [-3.147, 5.096, -11.35], [-9.428, 5.133, -11.323], [-6.292, 3.239, -11.327], [-6.302, 5.132, -11.298], [-1.572, 2.524, -10.503], [-1.572, 0.568, -10.451], [-11.016, 0.593, -10.43], [-11.008, 2.552, -10.436], [-7.873, 2.545, -10.43], [-4.709, 0.58, -10.417], [-4.714, 2.536, -10.429], [-7.87, 0.594, -10.394], [-1.576, 3.201, -8.677], [-1.57, 5.099, -8.634], [-11.014, 5.11, -8.617], [-4.712, 5.104, -8.607], [-11.012, 3.215, -8.631], [-4.712, 3.209, -8.63], [-7.866, 5.107, -8.595], [-7.866, 3.214, -8.62], [-0.006, 0.58, -7.719], [-3.137, 0.577, -7.716], [-6.287, 0.581, -7.707], [-9.444, 0.583, -7.707], [-0.01, 2.545, -7.73], [-3.134, 2.541, -7.726], [-6.29, 2.545, -7.715], [-9.441, 2.547, -7.712], [-6.289, 0.008, -5.893], [-6.29, 3.211, -5.905], [-3.142, 0.008, -5.899], [-3.144, 3.209, -5.913], [-12.582, 0.009, -5.901], [-12.584, 3.209, -5.915], [-9.438, 0.009, -5.893], [-9.437, 3.212, -5.903], [-7.864, 2.55, -4.994], [-7.864, 0.584, -4.994], [-4.718, 2.55, -4.994], [-4.718, 0.584, -4.994], [-1.573, 2.55, -4.994], [-1.573, 0.584, -4.994], [-11.009, 2.55, -4.994], [-11.009, 0.584, -4.994], [-4.718, 0.012, -3.178], [-4.718, 3.217, -3.178], [-1.573, 0.012, -3.178], [-1.573, 3.217, -3.178], [-11.009, 0.012, -3.178], [-11.009, 3.217, -3.178], [-7.864, 0.012, -3.178], [-7.864, 3.217, -3.178], [-6.291, 2.55, -2.27], [-6.291, 0.584, -2.27], [-3.145, 2.55, -2.27], [-3.145, 0.584, -2.27], [-12.582, 2.55, -2.27], [-12.582, 0.584, -2.27], [-9.436, 2.55, -2.27], [-9.436, 0.584, -2.27], [-3.145, 0.012, -0.454], [-3.145, 3.217, -0.454], [-12.582, 0.012, -0.454], [-12.582, 3.217, -0.454], [-9.436, 0.012, -0.454], [-9.436, 3.217, -0.454], [-6.291, 0.012, -0.454], [-6.291, 3.217, -0.454], [-4.718, 2.55, 0.454], [-4.718, 0.584, 0.454], [-1.573, 2.55, 0.454], [-1.573, 0.584, 0.454], [-11.009, 2.55, 0.454], [-11.009, 0.584, 0.454], [-7.864, 2.55, 0.454], [-7.864, 0.584, 0.454], [-1.573, 0.012, 2.27], [-1.573, 3.217, 2.27], [-11.009, 0.012, 2.27], [-11.009, 3.217, 2.27], [-7.864, 0.012, 2.27], [-7.864, 3.217, 2.27], [-4.718, 0.012, 2.27], [-4.718, 3.217, 2.27], [-3.145, 2.55, 3.178], [-3.145, 0.584, 3.178], [-12.582, 2.55, 3.178], [-12.582, 0.584, 3.178], [-9.436, 2.55, 3.178], [-9.436, 0.584, 3.178], [-6.291, 2.55, 3.178], [-6.291, 0.584, 3.178], [-12.582, 0.012, 4.994], [-12.582, 3.217, 4.994], [-9.436, 0.012, 4.994], [-9.436, 3.217, 4.994], [-6.291, 0.012, 4.994], [-6.291, 3.217, 4.994], [-3.145, 0.012, 4.994], [-3.145, 3.217, 4.994], [-1.572, 2.553, 5.897], [-1.57, 0.59, 5.896], [-11.007, 2.554, 5.903], [-11.01, 0.589, 5.901], [-7.863, 2.553, 5.899], [-7.863, 0.588, 5.906], [-4.718, 2.553, 5.899], [-4.724, 0.59, 5.894], [-4.741, 5.112, 7.686], [-1.557, 5.114, 7.691], [-11.015, 5.111, 7.697], [-7.856, 5.112, 7.707], [-7.86, 3.218, 7.736], [-1.568, 3.22, 7.736], [-4.719, 3.218, 7.74], [-11.0, 3.216, 7.746], [-3.156, 0.604, 8.545], [-9.444, 0.597, 8.596], [-12.575, 0.579, 8.617], [-6.294, 0.578, 8.63], [-3.139, 2.561, 8.625], [-12.578, 2.538, 8.634], [-6.292, 2.537, 8.636], [-9.421, 2.558, 8.639], [-3.164, 5.129, 10.292], [-9.45, 5.13, 10.365], [-0.009, 5.094, 10.429], [-6.298, 5.094, 10.449], [-6.29, 3.201, 10.476], [0.004, 3.204, 10.477], [-3.122, 3.242, 10.521], [-9.388, 3.24, 10.531], [-1.61, 0.567, 11.226], [-4.693, 0.596, 11.298], [-7.898, 0.564, 11.308], [-11.006, 0.61, 11.334], [-10.98, 2.568, 11.365], [-4.707, 2.538, 11.375], [-1.537, 2.486, 11.431], [-7.812, 2.497, 11.471], [-2.859, 4.926, 13.181], [-11.932, 0.936, 13.276], [-9.009, 4.96, 13.365], [-5.751, 0.935, 13.371], [-11.893, 3.472, 13.527], [-5.844, 3.52, 13.545], [-1.454, 2.401, 14.231], [-7.678, 2.349, 14.576], [-4.058, 2.316, 14.854], [-0.343, 4.856, 15.28], [-5.615, 4.945, 16.284], [-11.68, 2.282, 16.396], [-2.277, 1.078, 16.338], [-2.31, 3.613, 16.366], [-8.558, 1.038, 16.478], [-8.518, 3.646, 16.502], [-10.54, 4.847, 17.479], [-4.288, 2.368, 17.461], [-0.549, 4.869, 17.964], [-6.853, 2.354, 18.01], [-9.448, 2.353, 18.551], [-3.221, 4.894, 18.368], [-1.957, 2.331, 19.516], [-8.285, 4.911, 19.652], [-11.395, 1.058, 19.598], [-5.146, 3.63, 19.534], [-11.4, 3.612, 19.607], [-5.142, 1.078, 19.539], [-0.708, 4.883, 20.735], [-7.106, 2.359, 20.755], [-3.334, 4.88, 21.026], [-9.714, 2.36, 21.341], [-12.28, 2.334, 21.642], [-5.979, 4.892, 21.637]]}, "structure_relaxed_in_r2scan": {"lattice_angstrom": [[0.0, 5.098, 0.0], [-12.582, 0.0, 0.0], [-3.481, 0.069, 40.936]], "species": ["La", "Zn", "Zn", "Zn", "Zn", "La", "Zn", "Zn", "Zn", "Zn", "Zn", "Zn", "Zn", "La", "La", "Zn", "Zn", "Ga", "Ga", "Ga", "N", "Ga", "N", "N", "N", "N", "N", "Al", "N", "Al", "Al", "N", "Al", "Ga", "N", "N", "Ga", "Ga", "N", "Ga", "N", "N", "Al", "Al", "Al", "N", "N", "Al", "N", "N", "N", "N", "N", "Ga", "Ga", "Ga", "Ga", "Al", "N", "Al", "N", "Al", "N", "Al", "N", "Ga", "N", "Ga", "N", "Ga", "N", "Ga", "N", "Al", "N", "Al", "N", "Al", "N", "Al", "N", "Ga", "N", "Ga", "N", "Ga", "N", "Ga", "N", "Al", "N", "Al", "N", "Al", "N", "Al", "N", "Ga", "N", "Ga", "N", "Ga", "N", "Ga", "N", "Al", "N", "Al", "N", "Al", "N", "Al", "N", "Ga", "N", "Ga", "N", "Ga", "N", "Ga", "N", "Al", "N", "Al", "N", "Al", "N", "Al", "N", "Ga", "N", "Ga", "N", "Ga", "N", "Ga", "N", "Al", "Al", "Al", "Al", "N", "N", "N", "N", "N", "N", "N", "N", "Ga", "Ga", "Ga", "Ga", "Al", "Al", "Al", "Al", "N", "N", "N", "N", "N", "N", "N", "N", "Ga", "Ga", "Ga", "Ga", "La", "Zn", "La", "Zn", "Zn", "Zn", "Zn", "Zn", "Zn", "Zn", "La", "La", "Zn", "Zn", "Zn", "Zn", "Zn", "Zn", "Zn", "Zn", "Zn", "Zn", "La", "La", "Zn", "Zn", "Zn", "Zn", "Zn", "Zn", "Zn", "Zn", "Zn", "Zn"], "cartesian_positions_angstrom": [[-1.115, 2.251, -18.288], [-4.419, 3.654, -18.075], [-10.706, 3.498, -18.176], [-10.721, 0.983, -18.133], [-4.42, 0.999, -17.998], [-7.519, 4.841, -17.892], [-0.033, 4.736, -17.218], [-6.101, 2.364, -16.676], [-9.049, 2.202, -16.681], [-2.418, 4.923, -16.67], [-3.357, 2.411, -16.036], [-1.141, 3.238, -15.192], [-7.748, 3.266, -14.994], [-10.911, 5.104, -14.716], [-4.846, 5.026, -14.625], [-7.887, 0.514, -14.225], [-1.582, 0.481, -14.171], [-3.3, 2.517, -13.261], [-12.357, 2.572, -13.211], [-9.594, 2.581, -13.184], [-12.533, 0.649, -13.126], [-6.318, 2.565, -13.122], [-3.196, 0.616, -13.092], [-9.46, 0.658, -13.062], [-6.314, 0.671, -13.028], [-3.154, 3.206, -11.433], [-12.574, 3.224, -11.39], [-12.579, 5.122, -11.366], [-9.429, 3.232, -11.352], [-3.146, 5.106, -11.346], [-9.432, 5.126, -11.321], [-6.289, 3.235, -11.321], [-6.305, 5.126, -11.292], [-1.571, 2.532, -10.503], [-1.572, 0.578, -10.439], [-11.017, 0.595, -10.422], [-11.01, 2.552, -10.441], [-7.875, 2.542, -10.431], [-4.711, 0.584, -10.412], [-4.706, 2.538, -10.445], [-7.872, 0.593, -10.385], [-1.576, 3.205, -8.67], [-1.571, 5.103, -8.632], [-11.014, 5.111, -8.618], [-4.713, 5.105, -8.609], [-11.011, 3.216, -8.628], [-4.709, 3.21, -8.633], [-7.868, 5.107, -8.594], [-7.865, 3.213, -8.616], [-0.006, 0.584, -7.714], [-3.138, 0.581, -7.712], [-6.286, 0.583, -7.704], [-9.444, 0.586, -7.702], [-0.009, 2.546, -7.731], [-3.135, 2.543, -7.726], [-6.286, 2.545, -7.718], [-9.441, 2.546, -7.713], [-6.29, 0.008, -5.895], [-6.289, 3.212, -5.902], [-3.143, 0.008, -5.9], [-3.144, 3.21, -5.908], [-12.583, 0.009, -5.902], [-12.584, 3.211, -5.91], [-9.438, 0.009, -5.895], [-9.437, 3.213, -5.899], [-7.864, 2.55, -4.994], [-7.864, 0.584, -4.994], [-4.718, 2.55, -4.994], [-4.718, 0.584, -4.994], [-1.573, 2.55, -4.994], [-1.573, 0.584, -4.994], [-11.009, 2.55, -4.994], [-11.009, 0.584, -4.994], [-4.718, 0.012, -3.178], [-4.718, 3.217, -3.178], [-1.573, 0.012, -3.178], [-1.573, 3.217, -3.178], [-11.009, 0.012, -3.178], [-11.009, 3.217, -3.178], [-7.864, 0.012, -3.178], [-7.864, 3.217, -3.178], [-6.291, 2.55, -2.27], [-6.291, 0.584, -2.27], [-3.145, 2.55, -2.27], [-3.145, 0.584, -2.27], [-12.582, 2.55, -2.27], [-12.582, 0.584, -2.27], [-9.436, 2.55, -2.27], [-9.436, 0.584, -2.27], [-3.145, 0.012, -0.454], [-3.145, 3.217, -0.454], [-12.582, 0.012, -0.454], [-12.582, 3.217, -0.454], [-9.436, 0.012, -0.454], [-9.436, 3.217, -0.454], [-6.291, 0.012, -0.454], [-6.291, 3.217, -0.454], [-4.718, 2.55, 0.454], [-4.718, 0.584, 0.454], [-1.573, 2.55, 0.454], [-1.573, 0.584, 0.454], [-11.009, 2.55, 0.454], [-11.009, 0.584, 0.454], [-7.864, 2.55, 0.454], [-7.864, 0.584, 0.454], [-1.573, 0.012, 2.27], [-1.573, 3.217, 2.27], [-11.009, 0.012, 2.27], [-11.009, 3.217, 2.27], [-7.864, 0.012, 2.27], [-7.864, 3.217, 2.27], [-4.718, 0.012, 2.27], [-4.718, 3.217, 2.27], [-3.145, 2.55, 3.178], [-3.145, 0.584, 3.178], [-12.582, 2.55, 3.178], [-12.582, 0.584, 3.178], [-9.436, 2.55, 3.178], [-9.436, 0.584, 3.178], [-6.291, 2.55, 3.178], [-6.291, 0.584, 3.178], [-12.582, 0.012, 4.994], [-12.582, 3.217, 4.994], [-9.436, 0.012, 4.994], [-9.436, 3.217, 4.994], [-6.291, 0.012, 4.994], [-6.291, 3.217, 4.994], [-3.145, 0.012, 4.994], [-3.145, 3.217, 4.994], [-1.574, 2.553, 5.9], [-1.57, 0.592, 5.888], [-11.007, 2.554, 5.906], [-11.01, 0.591, 5.895], [-7.865, 2.552, 5.902], [-7.864, 0.589, 5.902], [-4.718, 2.554, 5.904], [-4.725, 0.592, 5.888], [-4.748, 5.116, 7.688], [-1.564, 5.116, 7.687], [-11.018, 5.114, 7.697], [-7.862, 5.113, 7.711], [-7.868, 3.218, 7.728], [-1.574, 3.222, 7.73], [-4.723, 3.221, 7.736], [-11.004, 3.218, 7.741], [-3.16, 0.615, 8.528], [-9.449, 0.603, 8.592], [-12.581, 0.586, 8.599], [-6.3, 0.583, 8.624], [-3.144, 2.569, 8.643], [-12.585, 2.543, 8.638], [-6.299, 2.542, 8.64], [-9.426, 2.562, 8.65], [-3.175, 5.141, 10.28], [-9.463, 5.139, 10.373], [-0.028, 5.102, 10.417], [-6.302, 5.102, 10.46], [-6.306, 3.208, 10.456], [-0.009, 3.214, 10.46], [-3.13, 3.253, 10.514], [-9.395, 3.247, 10.515], [-1.622, 0.577, 11.202], [-4.694, 0.609, 11.283], [-7.909, 0.573, 11.306], [-11.027, 0.632, 11.314], [-10.987, 2.596, 11.372], [-4.721, 2.557, 11.401], [-1.544, 2.491, 11.46], [-7.811, 2.507, 11.486], [-2.895, 4.885, 13.154], [-11.986, 0.865, 13.193], [-8.953, 4.962, 13.39], [-5.754, 0.915, 13.42], [-11.8, 3.411, 13.563], [-5.779, 3.496, 13.539], [-1.421, 2.379, 14.199], [-7.595, 2.351, 14.648], [-4.026, 2.283, 14.908], [-0.343, 4.832, 15.238], [-5.647, 4.936, 16.296], [-11.728, 2.279, 16.482], [-2.244, 1.052, 16.358], [-2.295, 3.593, 16.361], [-8.56, 1.056, 16.522], [-8.526, 3.652, 16.512], [-10.524, 4.843, 17.538], [-4.282, 2.365, 17.497], [-0.546, 4.865, 17.965], [-6.86, 2.352, 18.067], [-9.457, 2.364, 18.564], [-3.238, 4.89, 18.338], [-1.917, 2.332, 19.524], [-8.259, 4.924, 19.672], [-11.38, 1.064, 19.62], [-5.113, 3.627, 19.566], [-11.394, 3.616, 19.624], [-5.113, 1.076, 19.571], [-0.644, 4.895, 20.791], [-7.05, 2.364, 20.821], [-3.278, 4.887, 21.029], [-9.647, 2.351, 21.359], [-12.218, 2.342, 21.663], [-5.921, 4.896, 21.658]]}}], "notes_on_the_results": {"notes": ["the search could add or remove atoms at the chemical potentials given, as if from a reservoir, and the interface energy includes what that gained; had the two crystals been their only source, with pure elements left over or the alloy's proportions shifted, the same cells would give 1.39 J/m², or less if those elements reacted in turn"]}, "run_times": ["structure search with the learned potential PET-MAD, 3 runs (149 to 213 atoms): 743 to 876 s each on 16 vCPUs (AMD EPYC).", "r²SCAN relaxation in our DFT code, 3 runs (149 to 213 atoms): 517 to 940 s each on 16 vCPUs (Intel Xeon).", "r²SCAN single point in our DFT code (213 atoms): 1,005 s on 16 vCPUs (AMD EPYC).", "r²SCAN single point in our DFT code, 2 runs (149 to 203 atoms): 266 to 323 s each on 16 vCPUs (Intel Xeon)."]}